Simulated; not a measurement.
{"material": "amorphous Tm₀.₈Tb₀.₂O₁.₅ on Ge", "family": "amorphous insulators on silicon, germanium and other cubic channels", "design": {"channel": "Ge", "host": "Tm", "guest": "Tb", "share": 0.2, "nitrogen": 0}, "what": "one cell of amorphous Tm₀.₈Tb₀.₂O₁.₅", "formula": "Tb8Tm32O60", "method": "Quenched from the melt with the learned potential PET-MAD, which also gave the vibrations, and relaxed with its cell in r²SCAN (our DFT code). The gap with vibrations is from one snapshot, so its difference from the gap at rest is noisy. A gap is at Γ. It passes over one filled level for every 20 anions, and up to as many empty ones that are spread over fewer than ten atoms. The optical permittivity is from r²SCAN in VASP.", "check_against_measurements": {"summary": "This method failed its check, against internal photoemission from one group on 12 channels and photoemission from seven groups on silicon. Between channels, a change in the insulator's conduction edge over the channel's valence edge was 0.68 eV off (root mean square), where 0.5 was allowed and predicting no change gives 0.70. A change of insulator was 0.69 eV off for electrons, against 0.64, and 0.87 for holes, against 0.92. Without silica, both were about twice as far off as predicting no change. Against internal photoemission, the conduction edges of insulators other than silica lay 0.5 eV too low on silicon, on average, and 0.5 eV too high on germanium. Barriers for holes were 0.7 eV too high on average, and Al₂O₃'s and HfO₂'s on silicon 0.9 to 2.3 eV too high. Nine of the alloy channels weren't compared, SiGe among them. The channel's gap, which the barrier for electrons subtracts, is unchecked, as are the density, the permittivity and the bonds.", "properties": {}}, "known_limit": "Where our DFT code holds a lanthanide's 4f shell in the core, it uses pslibrary's PAW files with an added f projector. That projector was set by agreement with VASP, so a repeat in VASP isn't wholly independent.", "caveats": ["The learned potential treated Tb as Y. DFT has Tb with its 4f shell in the core, so the edges leave out any 4f levels.", "The learned potential treated Tm as Lu. DFT has Tm with its 4f shell in the core, so the edges leave out any 4f levels.", "By our own rule, a cell is partly crystallised if its cations' strongest Bragg peak is over half a perfect crystal's. Glassy ones have 0.15 to 0.4 of it, and some lie between.", "The hybrid's gaps of these glasses can miss those of real films by about 2 eV either way. Silica's is 9.9 eV against a measured 8.9 (Afanas'ev and Stesmans, 2000)."], "quench_ps": 13.8, "partly_crystallised": true, "density_g_cm3": 8.612, "optical_permittivity_zz": 3.759, "gap_ev": {"r2scan": 3.857, "hse06": 4.837, "dielectric_dependent_pbe0": 5.715, "dielectric_dependent_pbe0_with_vibrations": 5.478}, "cations": {"Tb": {"anions_around": 6.375, "median_bond_angstrom": 2.312}, "Tm": {"anions_around": 6.031, "median_bond_angstrom": 2.226}}, "largest_force_left_ev_angstrom": 0.009, "structure_from_learned_potential": {"lattice_angstrom": [[11.349, 0.0, 0.0], [0.0, 11.349, 0.0], [0.0, 0.0, 11.349]], "sites_fractional": [["O", 0.6071, 0.3329, 0.844], ["Tm", 0.8354, 0.6791, 0.4319], ["Tm", 0.3041, 0.2392, 0.5887], ["Tm", 0.9803, 0.2731, 0.6972], ["O", 0.4018, 0.7774, 0.0517], ["O", 0.1292, 0.5986, 0.8798], ["O", 0.6296, 0.9703, 0.5685], ["Tm", 0.7586, 0.2136, 0.8707], ["Tb", 0.8702, 0.7382, 0.9826], ["Tm", 0.0506, 0.6328, 0.2388], ["O", 0.0558, 0.8283, 0.923], ["O", 0.3032, 0.3665, 0.9618], ["Tm", 0.1739, 0.0709, 0.1171], ["Tm", 0.9894, 0.4793, 0.9267], ["O", 0.6159, 0.9874, 0.0926], ["O", 0.8577, 0.3748, 0.8165], ["O", 0.9747, 0.3274, 0.5183], ["O", 0.5444, 0.8868, 0.3062], ["Tm", 0.4606, 0.2509, 0.9265], ["O", 0.917, 0.517, 0.353], ["Tm", 0.6678, 0.9424, 0.9221], ["Tb", 0.8305, 0.963, 0.6124], ["O", 0.3048, 0.9653, 0.2202], ["O", 0.5523, 0.5382, 0.0502], ["O", 0.5082, 0.8427, 0.7933], ["Tm", 0.8563, 0.1346, 0.1433], ["O", 0.0998, 0.3678, 0.8132], ["Tm", 0.7985, 0.3521, 0.4396], ["O", 0.328, 0.1119, 0.987], ["Tm", 0.5204, 0.6882, 0.9333], ["O", 0.7871, 0.0058, 0.256], ["O", 0.7124, 0.4238, 0.5937], ["Tm", 0.7041, 0.8418, 0.1947], ["O", 0.8298, 0.5516, 0.0397], ["O", 0.6969, 0.6802, 0.5627], ["O", 0.1705, 0.6159, 0.632], ["O", 0.0361, 0.4798, 0.1195], ["Tm", 0.1853, 0.7498, 0.4874], ["O", 0.1931, 0.2297, 0.207], ["O", 0.6812, 0.4131, 0.2935], ["O", 0.3776, 0.8077, 0.4988], ["Tm", 0.9654, 0.9909, 0.8614], ["Tm", 0.202, 0.218, 0.8744], ["O", 0.1654, 0.9204, 0.4243], ["Tm", 0.9586, 0.9181, 0.3368], ["O", 0.4828, 0.1097, 0.3387], ["Tb", 0.3511, 0.5021, 0.4528], ["O", 0.9041, 0.6255, 0.8302], ["O", 0.0715, 0.118, 0.9634], ["Tb", 0.4589, 0.061, 0.1468], ["O", 0.7856, 0.2996, 0.0467], ["O", 0.936, 0.6171, 0.5924], ["Tm", 0.6911, 0.4628, 0.9524], ["O", 0.3525, 0.0489, 0.6044], ["O", 0.869, 0.1245, 0.7373], ["O", 0.4166, 0.4255, 0.2845], ["O", 0.1933, 0.718, 0.1553], ["O", 0.8969, 0.2686, 0.2775], ["O", 0.4575, 0.3363, 0.5141], ["Tm", 0.567, 0.5475, 0.2334], ["O", 0.4242, 0.5623, 0.6274], ["O", 0.6813, 0.7732, 0.0154], ["O", 0.2156, 0.4007, 0.5636], ["O", 0.813, 0.8735, 0.8242], ["O", 0.4741, 0.2552, 0.1233], ["Tm", 0.2208, 0.7331, 0.9719], ["Tm", 0.1339, 0.0039, 0.595], ["Tm", 0.3747, 0.7428, 0.6883], ["Tm", 0.6556, 0.0306, 0.391], ["O", 0.9011, 0.7792, 0.1803], ["Tb", 0.2537, 0.4893, 0.7696], ["Tm", 0.3555, 0.7809, 0.2243], ["O", 0.1398, 0.1596, 0.704], ["Tb", 0.5054, 0.0099, 0.7009], ["O", 0.2098, 0.8335, 0.6714], ["Tm", 0.0451, 0.7224, 0.7391], ["O", 0.0152, 0.744, 0.3962], ["O", 0.3508, 0.6492, 0.8494], ["Tb", 0.5645, 0.758, 0.4494], ["Tm", 0.0607, 0.5018, 0.5081], ["O", 0.2184, 0.1465, 0.4507], ["Tm", 0.3383, 0.0016, 0.4143], ["O", 0.8201, 0.0577, 0.9721], ["O", 0.3744, 0.2948, 0.757], ["O", 0.9963, 0.9058, 0.684], ["O", 0.0192, 0.0577, 0.2204], ["O", 0.8007, 0.8698, 0.4382], ["O", 0.5883, 0.1023, 0.8488], ["Tm", 0.3111, 0.3544, 0.1458], ["O", 0.969, 0.0526, 0.4853], ["O", 0.4435, 0.6489, 0.3362], ["O", 0.6839, 0.6808, 0.303], ["Tm", 0.8623, 0.4274, 0.1839], ["Tm", 0.5446, 0.4178, 0.6771], ["Tb", 0.0561, 0.1954, 0.3639], ["O", 0.6268, 0.5689, 0.8092], ["Tm", 0.5366, 0.2877, 0.3453], ["O", 0.1828, 0.58, 0.3808], ["O", 0.6875, 0.2063, 0.4311], ["Tm", 0.778, 0.5753, 0.6923]]}, "structure_after_r2scan": {"lattice_angstrom": [[11.361, -0.09, -0.34], [-0.09, 11.576, -0.149], [-0.34, -0.149, 11.211]], "sites_fractional": [["O", 0.604, 0.3213, 0.8545], ["Tm", 0.8328, 0.6742, 0.4275], ["Tm", 0.2994, 0.2445, 0.5936], ["Tm", 0.9868, 0.2726, 0.6985], ["O", 0.4167, 0.7587, 0.0606], ["O", 0.1311, 0.6029, 0.8734], ["O", 0.6228, 0.9479, 0.5506], ["Tm", 0.7625, 0.2076, 0.8623], ["Tb", 0.8762, 0.7416, 0.9769], ["Tm", 0.0391, 0.6403, 0.2302], ["O", 0.061, 0.8258, 0.926], ["O", 0.2877, 0.3729, 0.007], ["Tm", 0.157, 0.0858, 0.1394], ["Tm", 0.9985, 0.4823, 0.9234], ["O", 0.6365, 0.9997, 0.0856], ["O", 0.8608, 0.3748, 0.8188], ["O", 0.9668, 0.3325, 0.5198], ["O", 0.5409, 0.8829, 0.2893], ["Tm", 0.4669, 0.3144, 0.9877], ["O", 0.9174, 0.5184, 0.3432], ["Tm", 0.6779, 0.9381, 0.9115], ["Tb", 0.8307, 0.9641, 0.6189], ["O", 0.2985, 0.9705, 0.2059], ["O", 0.5552, 0.5095, 0.0381], ["O", 0.5128, 0.8336, 0.7958], ["Tm", 0.8147, 0.1254, 0.1496], ["O", 0.1063, 0.3712, 0.8169], ["Tm", 0.7831, 0.3517, 0.4436], ["O", 0.372, 0.1448, 0.9754], ["Tm", 0.5271, 0.6753, 0.9315], ["O", 0.7825, 0.9942, 0.2741], ["O", 0.7027, 0.4135, 0.6017], ["Tm", 0.702, 0.8367, 0.1908], ["O", 0.8495, 0.5538, 0.0465], ["O", 0.696, 0.6671, 0.5534], ["O", 0.1727, 0.6233, 0.6197], ["O", 0.0497, 0.4693, 0.1234], ["Tm", 0.1936, 0.7518, 0.4788], ["O", 0.162, 0.2493, 0.222], ["O", 0.6681, 0.4201, 0.3035], ["O", 0.384, 0.8194, 0.5005], ["Tm", 0.9771, 0.9925, 0.8687], ["Tm", 0.2238, 0.2274, 0.8811], ["O", 0.1584, 0.9204, 0.4229], ["Tm", 0.9581, 0.9153, 0.3431], ["O", 0.4722, 0.1052, 0.3354], ["Tb", 0.3494, 0.4983, 0.4517], ["O", 0.906, 0.6237, 0.8285], ["O", 0.1048, 0.1102, 0.9603], ["Tb", 0.4656, 0.0616, 0.1303], ["O", 0.7865, 0.2984, 0.0427], ["O", 0.9333, 0.6096, 0.5906], ["Tm", 0.7111, 0.4575, 0.9439], ["O", 0.3487, 0.06, 0.6023], ["O", 0.8873, 0.1239, 0.7426], ["O", 0.4021, 0.423, 0.2737], ["O", 0.1953, 0.7097, 0.1558], ["O", 0.8743, 0.2637, 0.2818], ["O", 0.4468, 0.3365, 0.5154], ["Tm", 0.5543, 0.5432, 0.2298], ["O", 0.4206, 0.5612, 0.6309], ["O", 0.685, 0.7709, 0.0069], ["O", 0.2091, 0.4033, 0.5598], ["O", 0.8229, 0.8695, 0.8243], ["O", 0.5329, 0.2387, 0.1474], ["Tm", 0.2258, 0.7334, 0.9734], ["Tm", 0.1374, 0.0035, 0.6014], ["Tm", 0.3739, 0.7367, 0.6879], ["Tm", 0.6431, 0.0318, 0.3875], ["O", 0.9011, 0.7837, 0.1826], ["Tb", 0.251, 0.4937, 0.7568], ["Tm", 0.3647, 0.788, 0.228], ["O", 0.1496, 0.1683, 0.7014], ["Tb", 0.5034, 0.9895, 0.6847], ["O", 0.2138, 0.8347, 0.6667], ["Tm", 0.0438, 0.7228, 0.7314], ["O", 0.0191, 0.7347, 0.3969], ["O", 0.3511, 0.6503, 0.849], ["Tb", 0.5689, 0.7646, 0.4494], ["Tm", 0.0568, 0.5039, 0.4966], ["O", 0.2124, 0.1501, 0.4438], ["Tm", 0.327, 0.0133, 0.4091], ["O", 0.8333, 0.0604, 0.9713], ["O", 0.365, 0.3305, 0.7695], ["O", 0.0019, 0.9073, 0.6896], ["O", 0.9998, 0.0601, 0.2225], ["O", 0.8142, 0.8564, 0.4499], ["O", 0.6361, 0.0756, 0.7939], ["Tm", 0.226, 0.408, 0.1748], ["O", 0.9683, 0.0532, 0.4947], ["O", 0.4374, 0.6484, 0.3389], ["O", 0.6765, 0.6819, 0.2943], ["Tm", 0.8696, 0.4158, 0.1822], ["Tm", 0.5369, 0.4124, 0.6874], ["Tb", 0.0351, 0.1968, 0.3786], ["O", 0.6288, 0.5601, 0.8061], ["Tm", 0.5234, 0.2849, 0.3369], ["O", 0.178, 0.5612, 0.3608], ["O", 0.6775, 0.2053, 0.4306], ["Tm", 0.7763, 0.5675, 0.6864]]}, "run_times": ["r²SCAN and HSE06 on the channel's crystal in our DFT code (8 atoms): 44 s on 16 vCPUs (Intel Xeon).", "melt, quench and vibrations of the glass with PET-MAD, 6 runs (100 atoms): 2,456 to 2,581 s each on 4 vCPUs (AMD EPYC).", "r²SCAN relaxation of the glass in our DFT code, 6 runs (100 atoms): 135 to 754 s each on 16 vCPUs (AMD EPYC, Intel Xeon).", "levels of the glass in our DFT code, once with HSE06 and twice with dielectric-dependent PBE0, 6 runs (100 atoms): 477 to 664 s each on 16 vCPUs (Intel Xeon).", "melt and quench of the insulator on the channel with PET-MAD, 10 runs (229 atoms): 609 to 1,451 s each on 16 vCPUs (AMD EPYC, Intel Xeon).", "r²SCAN relaxation of the stack in our DFT code, 10 runs (229 atoms): 296 to 774 s each on 16 vCPUs (AMD EPYC, Intel Xeon)."]}